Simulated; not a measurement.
{"series": "Core levels after adsorption of AlCl3 on hydroxylated HfO₂", "what_changes": "its form and face", "about": "These values are gathered from the members' own records, and the series may have further members that aren't given here. A pair of members is compared in the methods that have both. The methods disagree on it if two put it in opposite orders, each by more than any stated margin, and it's otherwise too close to tell if one is within that margin. Signs are counted likewise. A percentage is null where the mean size is within the margin. Agreement between methods doesn't show that they're right.", "quantities": [{"quantity": "Al 2p3/2 binding energy from the clean face's vacuum level, in eV", "methods_and_checks": ["Plane-wave PAW DFT in VASP 6.6.1, as the difference of total energies with and without a core hole, corrected on a surface for the hole's periodic images. Each functional takes the same structure, which r²SCAN+rVV10 in our DFT code relaxed, mostly from a learned potential's proposal. Each element's binding energies are tied to one measured line, so the functionals' agreement on their size shows little, and it's their changes between members that test them. The runs have a frozen core, and on our test molecules r²SCAN's 2p shifts of Al, Si, P and S were on average 6 to 7% larger than all-electron PySCF's, by up to 0.6 eV, and some metals' were off by as large a share or more. A small shift whose initial- and final-state parts nearly cancel can be off by a larger one. A member with unlike atoms of an element gives the sort that its note names. Unless the quantity names an element, that atom can be of another element from one member to the next, as the one that binds comes first. Outside metals each face has its own zero, its vacuum level, so a change of binding energy between faces includes that of their potentials, and spectra wouldn't show it as it stands. Members can differ in their site and coverage, and their own records have the known errors."], "members": [{"member": "hydroxylated monoclinic HfO₂(-111), with 2.3 terminal OH and 2.3 bridging OH per nm²", "note": "2p3/2 of Al in AlCl3, bonded to 3 Cl, and to 2 O of the surface; its sort is unchecked against measurements", "r²SCAN": 79.61, "HSE06": 79.58, "PBEsol": 79.33}, {"member": "hydroxylated monoclinic HfO₂(001), with 7.6 bridging OH per nm²", "note": "2p3/2 of Al in AlCl3, bonded to 3 Cl, and to O of the surface; its sort is unchecked against measurements", "r²SCAN": 79.95, "HSE06": 79.93, "PBEsol": 79.7}, {"member": "amorphous HfO₂ with 6.7 OH per nm²", "note": "2p3/2 of Al in AlCl3, bonded to 3 Cl, and to O of the surface; its sort is unchecked against measurements", "r²SCAN": 79.52, "HSE06": 79.5, "PBEsol": 79.25}], "agreement": {"margin": 0.1, "all methods": {"on_each_member's_sign": {"agree": 3, "disagree": 0}, "on_each_pair's_order": {"agree": 2, "disagree": 0, "too_close_to_tell": 1}}, "HSE06 against r²SCAN": {"on_each_member's_sign": {"agree": 3, "disagree": 0}, "on_each_pair's_order": {"agree": 2, "disagree": 0, "too_close_to_tell": 1}, "mean_difference": -0.0233, "mean_absolute_difference_as_percent_of_the_mean_size": 0.0, "mean_absolute_difference_in_changes_between_members_as_percent_of_their_mean_size": 2.3}, "PBEsol against r²SCAN": {"on_each_member's_sign": {"agree": 3, "disagree": 0}, "on_each_pair's_order": {"agree": 2, "disagree": 0, "too_close_to_tell": 1}, "mean_difference": -0.267, "mean_absolute_difference_as_percent_of_the_mean_size": 0.3, "mean_absolute_difference_in_changes_between_members_as_percent_of_their_mean_size": 7.0}}}, {"quantity": "shift from free AlCl3's Al bonded to 3 Cl, in eV", "methods_and_checks": ["Plane-wave PAW DFT in VASP 6.6.1, as the difference of total energies with and without a core hole, corrected on a surface for the hole's periodic images. Each functional takes the same structure, which r²SCAN+rVV10 in our DFT code relaxed, mostly from a learned potential's proposal. Each element's binding energies are tied to one measured line, so the functionals' agreement on their size shows little, and it's their changes between members that test them. The runs have a frozen core, and on our test molecules r²SCAN's 2p shifts of Al, Si, P and S were on average 6 to 7% larger than all-electron PySCF's, by up to 0.6 eV, and some metals' were off by as large a share or more. A small shift whose initial- and final-state parts nearly cancel can be off by a larger one. A member with unlike atoms of an element gives the sort that its note names. Unless the quantity names an element, that atom can be of another element from one member to the next, as the one that binds comes first. Outside metals each face has its own zero, its vacuum level, so a change of binding energy between faces includes that of their potentials, and spectra wouldn't show it as it stands. Members can differ in their site and coverage, and their own records have the known errors."], "members": [{"member": "hydroxylated monoclinic HfO₂(-111), with 2.3 terminal OH and 2.3 bridging OH per nm²", "note": "2p3/2 of Al in AlCl3, bonded to 3 Cl, and to 2 O of the surface; counted from free AlCl3's Al bonded to 3 Cl; its sort is unchecked against measurements", "r²SCAN": -3.03, "HSE06": -3.06, "PBEsol": -3.08}, {"member": "hydroxylated monoclinic HfO₂(001), with 7.6 bridging OH per nm²", "note": "2p3/2 of Al in AlCl3, bonded to 3 Cl, and to O of the surface; counted from free AlCl3's Al bonded to 3 Cl; its sort is unchecked against measurements", "r²SCAN": -2.69, "HSE06": -2.71, "PBEsol": -2.71}, {"member": "amorphous HfO₂ with 6.7 OH per nm²", "note": "2p3/2 of Al in AlCl3, bonded to 3 Cl, and to O of the surface; counted from free AlCl3's Al bonded to 3 Cl; its sort is unchecked against measurements", "r²SCAN": -3.12, "HSE06": -3.14, "PBEsol": -3.16}], "agreement": {"margin": 0.1, "all methods": {"on_each_member's_sign": {"agree": 3, "disagree": 0}, "on_each_pair's_order": {"agree": 2, "disagree": 0, "too_close_to_tell": 1}}, "HSE06 against r²SCAN": {"on_each_member's_sign": {"agree": 3, "disagree": 0}, "on_each_pair's_order": {"agree": 2, "disagree": 0, "too_close_to_tell": 1}, "mean_difference": -0.0233, "mean_absolute_difference_as_percent_of_the_mean_size": 0.8, "mean_absolute_difference_in_changes_between_members_as_percent_of_their_mean_size": 2.3}, "PBEsol against r²SCAN": {"on_each_member's_sign": {"agree": 3, "disagree": 0}, "on_each_pair's_order": {"agree": 2, "disagree": 0, "too_close_to_tell": 1}, "mean_difference": -0.0367, "mean_absolute_difference_as_percent_of_the_mean_size": 1.2, "mean_absolute_difference_in_changes_between_members_as_percent_of_their_mean_size": 7.0}}}, {"quantity": "Cl 2p3/2 binding energy from the clean face's vacuum level, in eV", "methods_and_checks": ["Plane-wave PAW DFT in VASP 6.6.1, as the difference of total energies with and without a core hole, corrected on a surface for the hole's periodic images. Each functional takes the same structure, which r²SCAN+rVV10 in our DFT code relaxed, mostly from a learned potential's proposal. Each element's binding energies are tied to one measured line, so the functionals' agreement on their size shows little, and it's their changes between members that test them. The runs have a frozen core, and on our test molecules r²SCAN's 2p shifts of Al, Si, P and S were on average 6 to 7% larger than all-electron PySCF's, by up to 0.6 eV, and some metals' were off by as large a share or more. A small shift whose initial- and final-state parts nearly cancel can be off by a larger one. A member with unlike atoms of an element gives the sort that its note names. Unless the quantity names an element, that atom can be of another element from one member to the next, as the one that binds comes first. Outside metals each face has its own zero, its vacuum level, so a change of binding energy between faces includes that of their potentials, and spectra wouldn't show it as it stands. Members can differ in their site and coverage, and their own records have the known errors."], "members": [{"member": "hydroxylated monoclinic HfO₂(-111), with 2.3 terminal OH and 2.3 bridging OH per nm²", "note": "2p3/2 of Cl in AlCl3, bonded to Al, and to Hf of the surface; its sort is unchecked against measurements", "r²SCAN": 203.82, "HSE06": 203.82, "PBEsol": 203.82}, {"member": "hydroxylated monoclinic HfO₂(001), with 7.6 bridging OH per nm²", "note": "2p3/2 of Cl in AlCl3, bonded to Al, and to Hf of the surface; its sort is unchecked against measurements", "r²SCAN": 204.43, "HSE06": 204.43, "PBEsol": 204.41}, {"member": "amorphous HfO₂ with 6.7 OH per nm²", "note": "2p3/2 of Cl in AlCl3, bonded to Al, and to Hf of the surface; its sort is unchecked against measurements", "r²SCAN": 203.77, "HSE06": 203.77, "PBEsol": 203.72}], "agreement": {"margin": 0.1, "all methods": {"on_each_member's_sign": {"agree": 3, "disagree": 0}, "on_each_pair's_order": {"agree": 2, "disagree": 0, "too_close_to_tell": 1}}, "HSE06 against r²SCAN": {"on_each_member's_sign": {"agree": 3, "disagree": 0}, "on_each_pair's_order": {"agree": 2, "disagree": 0, "too_close_to_tell": 1}, "mean_difference": 0.0, "mean_absolute_difference_as_percent_of_the_mean_size": 0.0, "mean_absolute_difference_in_changes_between_members_as_percent_of_their_mean_size": 0.0}, "PBEsol against r²SCAN": {"on_each_member's_sign": {"agree": 3, "disagree": 0}, "on_each_pair's_order": {"agree": 2, "disagree": 0, "too_close_to_tell": 1}, "mean_difference": -0.0233, "mean_absolute_difference_as_percent_of_the_mean_size": 0.0, "mean_absolute_difference_in_changes_between_members_as_percent_of_their_mean_size": 7.6}}}, {"quantity": "shift from free AlCl3's Cl bonded to Al, in eV", "methods_and_checks": ["Plane-wave PAW DFT in VASP 6.6.1, as the difference of total energies with and without a core hole, corrected on a surface for the hole's periodic images. Each functional takes the same structure, which r²SCAN+rVV10 in our DFT code relaxed, mostly from a learned potential's proposal. Each element's binding energies are tied to one measured line, so the functionals' agreement on their size shows little, and it's their changes between members that test them. The runs have a frozen core, and on our test molecules r²SCAN's 2p shifts of Al, Si, P and S were on average 6 to 7% larger than all-electron PySCF's, by up to 0.6 eV, and some metals' were off by as large a share or more. A small shift whose initial- and final-state parts nearly cancel can be off by a larger one. A member with unlike atoms of an element gives the sort that its note names. Unless the quantity names an element, that atom can be of another element from one member to the next, as the one that binds comes first. Outside metals each face has its own zero, its vacuum level, so a change of binding energy between faces includes that of their potentials, and spectra wouldn't show it as it stands. Members can differ in their site and coverage, and their own records have the known errors."], "members": [{"member": "hydroxylated monoclinic HfO₂(-111), with 2.3 terminal OH and 2.3 bridging OH per nm²", "note": "2p3/2 of Cl in AlCl3, bonded to Al, and to Hf of the surface; counted from free AlCl3's Cl bonded to Al; its sort is unchecked against measurements", "r²SCAN": -2.61, "HSE06": -2.61, "PBEsol": -2.62}, {"member": "hydroxylated monoclinic HfO₂(001), with 7.6 bridging OH per nm²", "note": "2p3/2 of Cl in AlCl3, bonded to Al, and to Hf of the surface; counted from free AlCl3's Cl bonded to Al; its sort is unchecked against measurements", "r²SCAN": -2.0, "HSE06": -2.0, "PBEsol": -2.04}, {"member": "amorphous HfO₂ with 6.7 OH per nm²", "note": "2p3/2 of Cl in AlCl3, bonded to Al, and to Hf of the surface; counted from free AlCl3's Cl bonded to Al; its sort is unchecked against measurements", "r²SCAN": -2.66, "HSE06": -2.66, "PBEsol": -2.72}], "agreement": {"margin": 0.1, "all methods": {"on_each_member's_sign": {"agree": 3, "disagree": 0}, "on_each_pair's_order": {"agree": 2, "disagree": 0, "too_close_to_tell": 1}}, "HSE06 against r²SCAN": {"on_each_member's_sign": {"agree": 3, "disagree": 0}, "on_each_pair's_order": {"agree": 2, "disagree": 0, "too_close_to_tell": 1}, "mean_difference": 0.0, "mean_absolute_difference_as_percent_of_the_mean_size": 0.0, "mean_absolute_difference_in_changes_between_members_as_percent_of_their_mean_size": 0.0}, "PBEsol against r²SCAN": {"on_each_member's_sign": {"agree": 3, "disagree": 0}, "on_each_pair's_order": {"agree": 2, "disagree": 0, "too_close_to_tell": 1}, "mean_difference": -0.0367, "mean_absolute_difference_as_percent_of_the_mean_size": 1.5, "mean_absolute_difference_in_changes_between_members_as_percent_of_their_mean_size": 7.6}}}, {"quantity": "shift from the substrate's own line, of a surface atom that the species has changed, in eV", "methods_and_checks": ["Plane-wave PAW DFT in VASP 6.6.1, as the difference of total energies with and without a core hole, corrected on a surface for the hole's periodic images. Each functional takes the same structure, which r²SCAN+rVV10 in our DFT code relaxed, mostly from a learned potential's proposal. Each element's binding energies are tied to one measured line, so the functionals' agreement on their size shows little, and it's their changes between members that test them. The runs have a frozen core, and on our test molecules r²SCAN's 2p shifts of Al, Si, P and S were on average 6 to 7% larger than all-electron PySCF's, by up to 0.6 eV, and some metals' were off by as large a share or more. A small shift whose initial- and final-state parts nearly cancel can be off by a larger one. A member with unlike atoms of an element gives the sort that its note names. Unless the quantity names an element, that atom can be of another element from one member to the next, as the one that binds comes first. Outside metals each face has its own zero, its vacuum level, so a change of binding energy between faces includes that of their potentials, and spectra wouldn't show it as it stands. Members can differ in their site and coverage, and their own records have the known errors."], "members": [{"member": "hydroxylated monoclinic HfO₂(-111), with 2.3 terminal OH and 2.3 bridging OH per nm²", "note": "4f7/2 of surface Hf bonded to 6 O, and to Cl of the species; its sort is unchecked against measurements", "r²SCAN": 0.22, "HSE06": 0.24, "PBEsol": 0.2}, {"member": "hydroxylated monoclinic HfO₂(001), with 7.6 bridging OH per nm²", "note": "4f7/2 of surface Hf bonded to 6 O, and to Cl of the species; its sort is unchecked against measurements", "r²SCAN": 0.43, "HSE06": 0.45, "PBEsol": 0.4}, {"member": "amorphous HfO₂ with 6.7 OH per nm²", "note": "4f7/2 of surface Hf bonded to 6 O, and to Cl of the species; its sort is unchecked against measurements", "r²SCAN": 0.33, "HSE06": 0.35, "PBEsol": 0.31}], "agreement": {"margin": 0.1, "all methods": {"on_each_member's_sign": {"agree": 3, "disagree": 0}, "on_each_pair's_order": {"agree": 2, "disagree": 0, "too_close_to_tell": 1}}, "HSE06 against r²SCAN": {"on_each_member's_sign": {"agree": 3, "disagree": 0}, "on_each_pair's_order": {"agree": 2, "disagree": 0, "too_close_to_tell": 1}, "mean_difference": 0.02, "mean_absolute_difference_as_percent_of_the_mean_size": 6.1, "mean_absolute_difference_in_changes_between_members_as_percent_of_their_mean_size": 0.0}, "PBEsol against r²SCAN": {"on_each_member's_sign": {"agree": 3, "disagree": 0}, "on_each_pair's_order": {"agree": 2, "disagree": 0, "too_close_to_tell": 1}, "mean_difference": -0.0233, "mean_absolute_difference_as_percent_of_the_mean_size": 7.1, "mean_absolute_difference_in_changes_between_members_as_percent_of_their_mean_size": 4.8}}}]}